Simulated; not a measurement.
{"formula": "Ag2ZnSiTe4", "space_group": "I-4", "property": "point defect", "of": {"defect": "N on Te's site"}, "method": {"name": "r²SCAN+rVV10 supercell at one k-point, searched from several starting structures in PBEsol, corrected for its size, and set against HSE06's band edges", "program": "VASP 6.6.1, with our DFT code for the band edges and the permittivity, and pydefect 0.10.1 for the correction", "known_error": "Twenty-four acceptors' levels were 0.26 eV from measured ones on average, and mostly too deep; formation energies were 0.5 eV off for Schottky and Frenkel pairs, nearly all in halides, and a like calculation of neutral oxygen vacancies was 0.8 eV off."}, "notes": ["Charges from +1 to −1 were calculated, in a supercell of 48 atoms whose images lie 11.6 Å apart. There, at one mean-value k-point, away from Γ, VASP relaxed seven defect structures with PBEsol, and then, with r²SCAN+rVV10, the best at each charge that the defect held. A relaxation stops, often at its first step in the second functional, once it is predicted to gain under 4 meV more in the first or 8 meV in the second, and that gain is counted. One that runs out of steps may have up to 50 meV left. The size correction (after Kumagai and Oba) uses a static permittivity of 11.1 to 11.2 by axis.", "N₂ is taken as no richer than at 1000 K and 1 bar, and all else is at 0 K.", "Only the nearest neighbours are listed, so longer bonds may be left out.", "The remaining notes are on the crystal's structure and ground state.", "r²SCAN+rVV10 puts Cu's and Ag's filled d levels too high, so such a compound's gap is typically 0.6 to 1.1 eV too narrow, and can close.", "With spin–orbit coupling a gap in r²SCAN+rVV10 is usually too narrow, so it needn't be nearer the real one than the gap without."], "caution": "Some of these results are doubtful; see the notes after them.", "values": {"host_band_gap_eV": 1.56, "stable_charges": [0, -1], "transition_levels": [{"charges": "0/-1", "above_valence_band_eV": 0.04, "below_conduction_band_eV": 1.51, "kind": "shallow acceptor"}], "formation_energy_with_fermi_level_at_valence_band_top_eV": {"0": 3.76, "-1": 3.81}, "formation_energy_with_fermi_level_in_mid_gap_eV": 3.03, "growth_for_these_energies": {"favours_the_defect": "most", "chemical_potentials_from_elements_at_0_K_eV": {"N": -2.16, "Te": 0.0}, "in_equilibrium_with": ["elemental Te", "solid ZnTe from the Materials Project", "solid Ag₈SiTe₆ from Alexandria", "solid Si₃N₄ from the Materials Project"]}}, "structure": {"cell": {"a": 6.303, "c": 11.82}, "sites": [["Ag", "2a", 0, 0, 0], ["Ag", "2c", 0, 0.5, 0.25], ["Zn", "2b", 0, 0, 0.5], ["Si", "2d", 0, 0.5, 0.75], ["Te", "8g", 0.2242, 0.2593, 0.627]], "relaxed_in": "r²SCAN+rVV10", "starting_structure": "a calculated one, made by putting other elements into a structure from the Materials Project or the Crystallography Open Database and relaxing it with the learned potential PET-OMat"}, "ground_state": {"method": "r²SCAN+rVV10", "program": "our DFT code", "energy_above_hull_meV_per_atom": 0, "magnetic_order": "none"}, "notes_on_the_results": {"notes": ["Aligned by the mean electrostatic potential, HSE06's valence-band top lies 0.28 eV below r²SCAN+rVV10's, and its conduction-band bottom 0.19 eV above r²SCAN+rVV10's, whose gap is 1.09 eV with the supercell's settings. These values leave out spin–orbit coupling, which narrows the ground state's gap by 0.18 eV. Unless it is said below, a deep level stays put while those edges move, so its depth changes by that edge's shift.", "The level (0/−1) is shallow: no deeper state of its hole was found by a search that began in PBEsol, and a hydrogen-like model with a calculated band mass of 0.4 free-electron masses binds it by roughly 0.044 eV.", "At a charge of −1, it has 1 Si at 1.68 Å, 1 Zn at 1.95 Å and 2 Ag at 2.25 to 2.29 Å, where Te had 1 Si at 2.53 Å, 1 Zn at 2.63 Å and 2 Ag at 2.75 to 2.79 Å, and lies 0.5 Å off the site, and 2 Ag atoms have moved 0.8 to 0.9 Å towards the defect's site.", "With the Fermi level at the valence-band top, the formation energy is 5.09 eV at a charge of +1. By these runs that charge is never stable, and in a larger cell the defect may not keep it."]}, "run_times": {"this_property": ["Our DFT code, r²SCAN single point, 2 runs (8 atoms): 7 s (36 k-points) and 16 s (200 k-points) on 4 vCPUs (Intel Xeon).", "Our DFT code, r²SCAN single point with band energies, 3 runs (8 atoms): from 10 s (75 k-points, bands at 4 k-points) to 23 s (36 k-points, bands at 62 k-points) on 4 vCPUs (Intel Xeon), summing to 44 s.", "Our DFT code, HSE06 single point with band energies (8 atoms, 75 k-points, bands at 4 k-points): 75 s on 16 vCPUs (Intel Xeon).", "Our DFT code, r²SCAN DFPT Γ-point phonons, permittivity and Born charges with their ground state (8 atoms, 5×5×5 k-mesh, 6×6×6 k-mesh for the field's response in a reduced basis): 12 min on 16 vCPUs (Intel Xeon).", "pydefect, finite-size charge corrections, 6 runs: 2 s each on 4 vCPUs (Intel Xeon), summing to 12 s.", "Its runs, timed or not, include those on the perfect crystal, and any on an element, but not those behind its hull of competing phases."]}}